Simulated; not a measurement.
{"formula": "Ca2Cu3O5", "space_group": "Cmmm", "property": "phonon spectrum", "method": {"name": "harmonic phonons by finite displacements in r²SCAN", "program": "The DFT code for the forces and phonopy 4.13 for the interpolation, with our own scripts for the force constants and sums", "known_error": "In our tests of r²SCAN on magnetic insulators, mostly with a U, the highest optical frequency at Γ, without any longitudinal shift, was typically 1% from the measured one and at worst 35% (17 crystals), and the entropy, which lacks the spins' part, up to 22% too low (4)."}, "notes": ["The force constants are from frozen waves at 18 distinct wavevectors, on a superlattice that is at least 12 Å across.", "Its magnetic state has less symmetry than its space group, as has any distortion that comes with it, which can split modes, and where it makes two kinds of one named point, the softer is listed.", "The LO–TO splitting is from Born charges and ε∞ found by perturbation theory with PBEsol+U, on the crystal as relaxed in PBEsol+U, with a U of 7 eV on Cu, so the longitudinal modes and the highest frequency are less sure than the rest.", "The optical frequencies at Γ are without the shift of the longitudinal modes.", "The sums over the modes are given whether or not the crystal survives to each temperature, and leave out anharmonicity, thermal expansion and the spins' part.", "An instability between the calculated wavevectors could be missed, as could a weak one to a uniform strain.", "The Debye temperature is that of a Debye spectrum with the same mean frequency, and can lie far from the usual one, which rests on the sound waves.", "The dispersion's lines are in the reciprocal axes of the conventional cell, and run from Γ up to the wave that doubles the primitive cell. A point with * is interpolated, which is least sure for the lowest branches, and can make a real mode imaginary. At ζ = 0 the longitudinal modes have their shift for that direction. The moments make some equivalent directions unlike. Each line is only one of those, and its indices don't say which.", "Wavevectors q are in the reciprocal axes of the conventional cell. After ≡ comes the shortest equivalent one.", "The remaining notes are on the crystal's structure and ground state.", "r²SCAN can choose the wrong magnetic order, or give one to a crystal that really has none."], "caution": "The crystal's structure or ground state is in some doubt; see the notes after the results.", "values": {"has_imaginary_modes": false, "highest_frequency_cm-1": 678, "optical_frequencies_at_gamma_cm-1": [47, 92, 120, 144, 158, 160, 161, 169, 204, 211, 220, 226, 235, 240, 256, 257, 277, 307, 318, 376, 500, 540, 559, 581, 601, 621, 625], "highest_longitudinal_frequency_at_gamma_cm-1": 678, "frequencies_at_zone_boundary_cm-1": {"q = (1, 0, 0) ≡ (0, 1, 0)": [21, 45, 87, 88, 97, 112, 137, 143, 147, 160, 169, 191, 202, 208, 226, 240, 241, 254, 263, 300, 307, 318, 400, 502, 559, 561, 578, 602, 628, 661], "q = (1/2, 1/2, 0)": [83, 94, 120, 121, 144, 155, 163, 174, 178, 181, 184, 190, 198, 200, 214, 217, 274, 282, 316, 320, 325, 370, 397, 462, 463, 506, 548, 552, 621, 627], "q = (0, 0, 1/2)": [88, 90, 93, 104, 112, 161, 164, 167, 178, 199, 209, 227, 264, 286, 289, 295, 316, 323, 331, 333, 336, 362, 377, 479, 507, 551, 573, 594, 602, 613], "q = (1, 0, 1/2) ≡ (0, 1, 1/2)": [89, 92, 108, 109, 146, 153, 161, 164, 179, 179, 199, 218, 267, 290, 291, 293, 310, 313, 323, 332, 353, 366, 370, 485, 511, 554, 568, 587, 596, 630], "q = (1/2, 1/2, 1/2)": [101, 116, 142, 145, 167, 182, 184, 194, 202, 229, 244, 261, 263, 266, 277, 288, 289, 301, 311, 312, 314, 344, 383, 434, 439, 483, 531, 534, 610, 615]}, "dispersion_cm-1": {"(ζ, 0, 0)": {"ζ = 0": [0, 0, 0, 47, 92, 120, 144, 158, 160, 161, 169, 204, 220, 224, 226, 235, 240, 256, 257, 277, 307, 345, 376, 500, 540, 564, 601, 621, 625, 636], "ζ = 1/2*": [83, 94, 116, 128, 138, 161, 164, 170, 178, 181, 185, 192, 195, 200, 214, 217, 265, 294, 311, 323, 326, 364, 401, 453, 474, 503, 549, 552, 620, 627], "ζ = 1": [21, 45, 87, 88, 97, 112, 137, 143, 147, 160, 169, 191, 202, 208, 226, 240, 241, 254, 263, 300, 307, 318, 400, 502, 559, 561, 578, 602, 628, 661]}, "(0, ζ, 0)": {"ζ = 0": [0, 0, 0, 47, 92, 120, 144, 158, 160, 161, 169, 204, 211, 226, 235, 237, 240, 257, 260, 277, 307, 318, 401, 500, 557, 561, 581, 601, 621, 678], "ζ = 1/2*": [14, 44, 46, 72, 95, 116, 126, 146, 160, 170, 182, 198, 203, 210, 226, 238, 246, 256, 259, 292, 307, 318, 400, 501, 559, 561, 579, 602, 623, 670], "ζ = 1": [21, 45, 87, 88, 97, 112, 137, 143, 147, 160, 169, 191, 202, 208, 226, 240, 241, 254, 263, 300, 307, 318, 400, 502, 559, 561, 578, 602, 628, 661]}, "(0, 0, ζ)": {"ζ = 0": [0, 0, 0, 47, 93, 121, 144, 158, 160, 161, 185, 204, 211, 220, 226, 239, 240, 256, 277, 307, 318, 376, 406, 500, 540, 559, 581, 601, 621, 625], "ζ = 1/4": [56, 59, 91, 106, 116, 158, 159, 195, 199, 208, 209, 218, 225, 242, 244, 256, 274, 280, 289, 315, 325, 375, 399, 489, 522, 555, 577, 598, 610, 619], "ζ = 1/2": [88, 90, 93, 104, 112, 161, 164, 167, 178, 199, 209, 227, 264, 286, 289, 295, 316, 323, 331, 333, 336, 362, 377, 479, 507, 551, 573, 594, 602, 613]}}, "density_of_states": {"bin_width_cm-1": 40, "percent_of_modes": [0, 2, 9, 8, 15, 12, 11, 12, 4, 4, 1, 4, 4, 5, 3, 7, 0]}, "mean_frequency_cm-1": 298, "mean_frequency_by_element_cm-1": {"Ca": 205, "Cu": 224, "O": 380}, "debye_temperature_of_the_mean_frequency_K": 572, "widest_gap_cm-1": 24, "branch_groups": [{"branches": 23, "range_cm-1": [0, 409], "kinetic_energy_percent": {"O": 38, "Cu": 36, "Ca": 26}}, {"branches": 7, "range_cm-1": [433, 678], "kinetic_energy_percent": {"O": 89, "Cu": 10}}], "zero_point_energy_meV_per_atom": 55.4, "vibrational_free_energy_meV_per_atom": {"50 K": 55, "100 K": 54, "200 K": 43, "298 K": 25, "600 K": -71, "1000 K": -255}, "vibrational_entropy_J_per_K_mol_atoms": {"50 K": 1.1, "100 K": 5.2, "200 K": 14.4, "298 K": 22.0, "600 K": 37.7, "1000 K": 50.0}, "isochoric_heat_capacity_J_per_K_mol_atoms": {"50 K": 2.9, "100 K": 9.4, "200 K": 17.2, "298 K": 20.6, "600 K": 23.7, "1000 K": 24.5}, "isochoric_specific_heat_at_298_K_J_per_g_K": 0.587, "mean_on_site_force_constant_N_per_m": {"Ca": 108, "Cu": 247, "O": 161}, "rms_displacement_along_one_axis_at_298_K_Å": {"Ca": 0.082, "Cu": 0.076, "O": 0.092}, "rms_displacement_along_one_axis_at_0_K_Å": {"Ca": 0.048, "Cu": 0.04, "O": 0.06}, "rms_displacement_by_axis_at_298_K_Å": {"Ca": {"a": 0.081, "b": 0.082, "c": 0.082}, "Cu": {"a": 0.059, "b": 0.06, "c": 0.102}, "O": {"a": 0.077, "b": 0.074, "c": 0.118}}}, "structure": {"cell": {"a": 3.857, "b": 19.076, "c": 3.192}, "sites": [["Ca", "4i", 0, 0.1005, 0], ["Cu", "2c", 0.5, 0, 0.5], ["Cu", "4j", 0, 0.3004, 0.5], ["O", "2d", 0, 0, 0.5], ["O", "4j", 0, 0.2, 0.5], ["O", "4j", 0, 0.3999, 0.5]], "relaxed_in": "r²SCAN", "starting_structure": "a calculated one, made by putting other elements into a structure from the Materials Project or the Crystallography Open Database and relaxing it with the learned potential PET-OMat"}, "ground_state": {"method": "r²SCAN", "program": "dft", "energy_above_hull_meV_per_atom": 28, "magnetic_order": "antiferromagnetic"}, "notes_on_the_results": {"notes": ["The zone's boundary is listed only where a wave doubles the cell. The softest mode there has 47% of its kinetic energy on Cu, 28% on O and 25% on Ca, and moves the atoms mostly along c. O moves furthest.", "The forces are those of its calculated antiferromagnetic order at 0 K.", "The remaining notes are on the crystal's structure and ground state.", "Learned potentials relaxed some other structures of this formula and put them higher, and DFT didn't calculate them, so one may still be lower.", "Without a U, the gap in r²SCAN of a compound with moments on an open d shell can be several times too narrow."]}, "run_times": {"this_property": ["r²SCAN single point, 97 runs (spin-polarised): from 35 s (20 atoms, 256 k-points) to 8.0 min (40 atoms, 128 k-points) on 16 vCPUs, summing to 4.0 h.", "r²SCAN single point, 100 runs (spin-polarised): from 94 s (40 atoms, 128 k-points) to 10 min (80 atoms, 64 k-points) on 16 vCPUs, summing to 8.6 h.", "PBEsol+U single point, 4 runs (20 atoms, spin-polarised): from 9 s (24 k-points, light settings) to 15 s (36 k-points) on 4 vCPUs (AMD EPYC), summing to 47 s.", "PBEsol+U single point (20 atoms, 192 k-points, spin-polarised): 11 s on 16 vCPUs (AMD EPYC).", "PBEsol+U search for the lowest filling of the orbitals, 2 runs (20 atoms, 16 k-points, spin-polarised, light settings): 7 to 11 s each on 4 vCPUs (AMD EPYC).", "PBEsol+U relaxation (20 atoms, 36 k-points, spin-polarised, 6 steps): 9 s on 16 vCPUs (AMD EPYC).", "PBEsol+U single point with band energies, 3 runs (20 atoms, 192 k-points, spin-polarised): from 16 s (bands at 30 k-points) to 31 s (bands at 164 k-points) on 16 vCPUs (AMD EPYC), summing to 67 s.", "PBEsol+U DFPT permittivity and Born charges with their ground state (20 atoms, 120 k-points, 640-point k-mesh for the field's response in a reduced basis, spin-polarised): 22 min on 32 vCPUs (Intel Xeon).", "phonopy, phonon spectrum and thermal properties from given force constants (10 atoms): 3 s on 4 vCPUs (Intel Xeon).", "phonopy, phonon density of states from given force constants (10 atoms): 2 s on 4 vCPUs (Intel Xeon).", "phonopy, phonon dispersion from given force constants (10 atoms): 1 s on 4 vCPUs (Intel Xeon).", "Together these used 215 vCPU-hours."]}}